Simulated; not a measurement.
{"formula": "ZrV3O9", "space_group": "Cc", "property": "piezoelectric response", "method": {"name": "r²SCAN+U (U = 1 eV on V), from the Berry phases and stresses of strained cells, the Born charges and the vibrations at Γ, at 0 K, with those charges from Berry phases, and with the electronic permittivity in HSE06, in its magnetic order", "program": "dft", "known_error": "In our tests of r²SCAN on three crystals like wurtzite, d₃₃ was 2 to 20% from the measured one, and a soft crystal's coefficients, or those whose electrons' and atoms' parts largely cancel, can be much further off; none of those tests was on a magnet."}, "notes": ["Perturbation theory here doesn't take r²SCAN with spin, so the electronic permittivity, on which k² and g rest in part, is HSE06's. In our tests HSE06's electronic permittivity was 5% below the measured one in MnO, and 7 to 25% below PBEsol+U's in four oxides.", "The coefficients are the independent ones of one domain, in Voigt's notation, with x along a and y in the plane of a and b. e is for a held strain, and d for a free crystal. Both change sign in the inverted crystal.", "The remaining notes are on the crystal's structure and ground state.", "r²SCAN+U can choose the wrong magnetic order, or give one to a crystal that really has none.", "A U can give moments to a compound with one d electron that really has none, as it does the metal SrVO₃, and VO₂, whose ions really pair."], "caution": "Some of these results are doubtful; see the notes after them.", "values": {"largest_longitudinal_e_C_per_m2": 0.26, "largest_longitudinal_d_pC_per_N": 4.1, "largest_shear_d_pC_per_N": 5.8, "size_of_hydrostatic_d_pC_per_N": 5.4, "largest_longitudinal_g_mV_m_per_N": 32.6, "largest_thickness_coupling_k2_percent": 1.0, "largest_shear_thickness_coupling_k2_percent": 0.6, "largest_clamped_film_e31f_C_per_m2": 0.25, "largest_harvesting_figure_GPa": 0.48, "e_C_per_m2": {"e11": -0.18, "e12": -0.2, "e13": -0.1, "e15": -0.09, "e24": 0.0, "e26": 0.08, "e31": -0.16, "e32": -0.19, "e33": 0.01, "e35": 0.01}, "d_pC_per_N": {"d11": -3.1, "d12": -1.6, "d13": 0.3, "d15": -3.1, "d24": -0.1, "d26": 2.3, "d31": -2.3, "d32": -2.6, "d33": 1.9, "d35": -0.1}, "elastic_constants_GPa": {"C11": 55.0, "C12": 20.9, "C13": 10.5, "C22": 77.2, "C23": 33.3, "C33": 65.0, "C44": 15.8, "C55": 33.4, "C66": 33.7, "C15": -6.4, "C25": 5.6, "C35": 9.9, "C46": 0.6}}, "structure": {"cell": {"a": 14.614, "b": 7.177, "c": 10.494, "beta": 126.59}, "sites": [["Zr", "4a", 0, 0.2435, 0], ["V", "4a", 0.129, 0.4064, 0.8186], ["V", "4a", 0.2542, 0.0427, 0.7554], ["V", "4a", 0.3637, 0.3983, 0.6741], ["O", "4a", 0.0266, 0.3528, 0.8423], ["O", "4a", 0.0914, 0.4563, 0.1613], ["O", "4a", 0.145, 0.0805, 0.1013], ["O", "4a", 0.2009, 0.1934, 0.822], ["O", "4a", 0.2461, 0.4896, 0.5034], ["O", "4a", 0.3241, 0.1718, 0.6957], ["O", "4a", 0.3489, 0.1059, 0.3998], ["O", "4a", 0.4028, 0.4698, 0.3316], ["O", "4a", 0.4698, 0.3779, 0.655]], "relaxed_in": "r²SCAN+U (U = 1 eV on V)", "starting_structure": "a calculated one from the Alexandria database"}, "ground_state": {"method": "r²SCAN+U", "program": "dft", "energy_above_hull_meV_per_atom": 50, "magnetic_order": "ferromagnetic", "kind_of_order_is_decided_in_this_method": false}, "notes_on_the_results": {"notes": ["Those differ slightly, which adds to the error of any difference between the runs, and can by itself fail a check.", "The longitudinal e is largest in size along (x, y, z) = (0.91, 0.00, 0.41), at −0.26 C/m². Of that, +0.05 comes from the electrons with the atoms held, and −0.31 from the atoms' shifts, to which the vibration at 279 cm⁻¹ (89% O, by kinetic energy) gives −0.29.", "A plate's most nearly longitudinal thickness vibration has a coupling k² of up to 1.0%, with the plate's normal along (x, y, z) = (0.96, 0.00, 0.27). Along it, the static permittivity with the cell held is 14.1, and the stiffness against stretching is 53 GPa. A shear thickness vibration's k² is up to 0.6%, with the normal along (x, y, z) = (0.70, 0.00, 0.72). Its motion is along (x, y, z) = (0.84, 0.00, −0.54), with an e of 0.13 C/m² in size and a stiffness at zero field of 22.2 GPa. The static permittivity along that normal is 14.7.", "In a film that its substrate holds in the plane, the transverse coefficient e₃₁,f, which is the charge on its faces for a stretch in the plane, is up to 0.25 C/m² in size, with the film's normal along (x, y, z) = (0.47, 0.37, 0.81). With that normal, e₃₁,f is −0.25 C/m² for a stretch along (x, y, z) = (−0.65, 0.76, 0.03), against −0.08 for one across that. Of the −0.25, −0.08 comes from the electrons with the atoms held, and −0.17 from the atoms' shifts, to which the vibration at 279 cm⁻¹ (89% O, by kinetic energy) gives −0.19. The harvesting figure e₃₁,f²/ε is up to 0.48 GPa, with the normal along (x, y, z) = (0.48, 0.38, 0.79), where the film's relative permittivity is 15.1.", "In size, the largest longitudinal d is 4.1 pC/N, along (x, y, z) = (0.94, 0.00, 0.33). The largest voltage coefficient g of a plate with electrodes on its faces, which is d over the free crystal's permittivity, both along its normal, is 32.6 mV m/N, along (x, y, z) = (0.95, 0.00, 0.32). The largest shear coefficient of any cut is 5.8 pC/N in size, with the field along (x, y, z) = (0.60, 0.00, 0.80), and the shear in a plane that contains the field. The hydrostatic coefficient, which is the polarisation that an equal pressure on all sides gives, is 5.4 pC/N in size.", "For comparison, the crystal was relaxed again and calculated wholly in PBEsol, with a U of 2.4 eV on V. Its volume there is 0.9% larger. Its gap on the k-mesh is then 0.49 eV. That gives a largest longitudinal e of 0.21 C/m² and d of 3.4 pC/N. That relaxation, and any run in PBEsol with phonons or Berry phases, count in this record's times, but not in its values.", "The remaining notes are on the crystal's structure and ground state.", "The magnetic order is undecided, since the lowest states are too close to rank with confidence."]}, "run_times": {"this_property": ["r²SCAN+U finite-difference Γ-point phonons with their ground state (26 atoms, 96 k-points, spin-polarised): 2.0 h on 16 vCPUs (AMD EPYC).", "r²SCAN+U single point with Berry-phase polarisation, 79 runs (26 atoms, 6×6×6 k-mesh, spin-polarised): 5.9 to 17 min each on 16 vCPUs (AMD EPYC), summing to 13 h.", "HSE06 single point (26 atoms, 24 k-points, spin-polarised): 9.6 min on 16 vCPUs (AMD EPYC).", "HSE06 DFPT permittivity and Born charges with their ground state (26 atoms, 24 k-points, spin-polarised): 2.1 h on 32 vCPUs (AMD EPYC).", "r²SCAN+U single point with Berry-phase polarisation, 9 runs (26 atoms, 7×7×7 k-mesh, spin-polarised): 91 s to 5.4 min each on 16 vCPUs (AMD EPYC), summing to 31 min.", "PBEsol+U single point, 2 runs (26 atoms, 24 k-points, spin-polarised): 34 to 36 s each on 4 vCPUs (AMD EPYC).", "PBEsol+U single point, 2 runs (26 atoms, spin-polarised): 41 s (96 k-points) and 80 s (128 k-points) on 16 vCPUs (AMD EPYC).", "PBEsol+U search for the lowest filling of the orbitals (26 atoms, 2×2×2 k-mesh, spin-polarised, light settings): 4.0 min on 4 vCPUs (AMD EPYC).", "PBEsol+U relaxation (26 atoms, 45 k-points, spin-polarised, 9 steps): 68 s on 16 vCPUs (AMD EPYC).", "PBEsol+U single point with band energies, 2 runs (26 atoms, 96 k-points, spin-polarised): 35 s (bands at 10 k-points) and 91 s (bands at 103 k-points) on 16 vCPUs (AMD EPYC).", "PBEsol+U DFPT Γ-point phonons, permittivity and Born charges with their ground state (26 atoms, 96 k-points, further k-points of its own for the field's response, spin-polarised): 15 min on 16 vCPUs (AMD EPYC).", "PBEsol+U single point with Berry-phase polarisation, 9 runs (26 atoms, 7×7×7 k-mesh, spin-polarised): 1.8 to 3.7 min each on 16 vCPUs (AMD EPYC), summing to 23 min.", "Together these used 328 vCPU-hours."]}}